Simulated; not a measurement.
{"formula": "CaPd2In7", "space_group": "I4/mmm", "property": "Bader charges", "method": {"name": "r²SCAN, with Bader's analysis of the density", "program": "our DFT code", "known_error": "In our tests on over 100 crystals, our DFT code's and VASP's mean charges of an element differed by 0.01 e in the median, and by about 0.3 e at most, in perchlorates, where our DFT code's match a calculation with all the electrons."}, "notes": ["Sites are numbered by element in the order of the structure's list, and are given only where an element's atoms differ by 0.05 e or more.", "A Bader charge is not an oxidation state: in a salt it's usually smaller, and in an alloy it also counts how the atoms share the space.", "Our own script averages the atoms' charges, and gives any maximum of the density on a bond between two like atoms of a non-metal or metalloid to those atoms.", "Electrons between the atoms, as in an electride, count as an atom's unless the density has a maximum there."], "values": {"mean_charges_e": {"Ca": 1.28, "Pd": -0.91, "In": 0.08}, "charges_of_unlike_sites_e": {"In1": -0.48, "In2": 0.43, "In3": 0.04}, "mean_basin_volumes_Å3": {"Ca": 14.1, "Pd": 22.2, "In": 24.8}}, "structure": {"cell": {"a": 4.623, "c": 21.679}, "sites": [["Ca", "2a", 0, 0, 0], ["Pd", "4e", 0, 0, 0.1743], ["In", "2b", 0, 0, 0.5], ["In", "4d", 0, 0.5, 0.25], ["In", "8g", 0, 0.5, 0.1063]], "relaxed_in": "r²SCAN", "starting_structure": "a calculated one, made by putting other elements into a structure from the Materials Project or the Crystallography Open Database and relaxing it with the learned potential PET-OMat"}, "ground_state": {"method": "r²SCAN", "program": "our DFT code", "energy_above_hull_meV_per_atom": 15, "magnetic_order": "none"}, "run_times": {"this_property": ["Our DFT code, r²SCAN single point with Bader charges (10 atoms, 512 k-points): 33 s on 4 vCPUs (AMD EPYC)."]}}